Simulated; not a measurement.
{"formula": "BaCeW2N6", "space_group": "Amm2", "property": "refractive index and optical absorption", "method": {"name": "r²SCAN by independent particles, moved to HSE06's gap, without excitons, local fields, phonons or spin–orbit coupling", "program": "dft", "known_error": "In our tests on 54 crystals with direct gaps over 1.2 eV, it missed the refractive index measured below the gap by 3% on average, while Abbe numbers were about a quarter too high, and absorption near the edge was often only half the measured."}, "notes": ["If p, d or f levels of W form a band edge, spin–orbit coupling mixes them, which can shrink the spread between polarisations. r²SCAN misplaces the f levels of Ce, so the transitions from or to them are unreliable.", "The onsets share the error of HSE06's gap. In our three tests on gaps that end in an empty f level, HSE06 without spin–orbit coupling lay 0 to 1.1 eV above the measured optical gap.", "Coordinates of k are in the reciprocal axes of the conventional cell."], "caution": "Some of these results are doubtful; see the notes after them.", "values": {"refractive_index_at_long_wavelengths": 3.4, "electronic_permittivity": 11.5, "refractive_index_at_589_nm": 3.86, "refractive_index_at_589_nm_by_polarisation": {"along a": 3.69, "along b": 4.22, "along c": 3.75}, "birefringence_at_long_wavelengths": 0.547, "birefringence_at_589_nm": 0.531, "abbe_number": null, "onset_of_direct_absorption_at_1_per_μm_eV": 1.14, "onset_above_band_gap_eV": 0.43, "onset_of_direct_absorption_at_10_per_μm_eV": 1.58, "direct_absorption_at_589_nm_per_μm": 29, "efficiency_of_an_ideal_solar_cell_0.5_μm_thick_by_direct_absorption_percent": 16.6}, "structure": {"cell": {"a": 3.825, "b": 7.816, "c": 9.408}, "sites": [["Ba", "2a", 0, 0, 0], ["Ce", "2a", 0, 0, 0.4274], ["W", "4e", 0.5, 0.2327, 0.7317], ["N", "2b", 0.5, 0, 0.2718], ["N", "2b", 0.5, 0, 0.7959], ["N", "4d", 0, 0.2401, 0.2873], ["N", "4e", 0.5, 0.2086, 0.5432]], "relaxed_in": "r²SCAN", "starting_structure": "a calculated one, made by putting other elements into a structure from the Materials Project or the Crystallography Open Database and relaxing it with the learned potential PET-OMat"}, "ground_state": {"method": "r²SCAN", "program": "dft", "energy_above_hull_meV_per_atom": 0, "magnetic_order": "none"}, "notes_on_the_results": {"notes": ["Every transition is moved up by 0.51 eV, which makes the least direct gap 1.13 eV, as in HSE06. The band gap in HSE06 is 0.71 eV, and without phonons nothing is absorbed between the two.", "The transition across r²SCAN's least direct gap, at the zone-boundary point k = (0, 0, 1), is allowed: its Kane energy 2|p|²/m is 2.47 eV, as a mean over polarisations (3.8 along a, 3.6 along b and 0.00 along c). That is summed over the 2 transitions within about 0.03 eV of the lowest.", "Some polarisation reaches 1 per μm at 1.13 eV, and at 1.58 eV all of them do, a spread of 0.45 eV. By axis, it is first reached at 1.13 eV along a, 1.15 eV along b and 1.58 eV along c.", "Up to 8 eV, the mean ε₂, smoothed by 0.1 eV, has peaks of 11 at 2.3 eV and 8.7 at 5.2 eV.", "Light of 589 nm lies above the direct gap, so the index there is the real part of a complex one, which we haven't tested and which can change fast with the wavelength. The mean index doesn't rise from 656 nm to 486, where it is 3.87 and 2.77, so it has no Abbe number.", "Sunlight (AM1.5G) offers 60.3 mA/cm² above the band gap of 0.71 eV, of which a film 500 nm thick on a mirror, with no reflection at its front, absorbs 42.7 by direct transitions. With only the radiative loss of a perfect absorber with that gap, a film's efficiency would be 16.6%. With so indirect a gap a real film also absorbs with a phonon's help, as silicon does, and could be far more efficient.", "Spin–orbit coupling, which is left out, narrows the least direct gap by 0.11 eV, and may move the onsets by as much.", "The remaining notes are on the crystal's structure and ground state.", "In r²SCAN, a gap as narrow as this crystal's is often half the real one, or less."]}, "run_times": {"this_property": ["HSE06 single point with band energies (10 atoms, 147 k-points, bands at 6 k-points): 2.9 min on 16 vCPUs (AMD EPYC).", "HSE06 single point (10 atoms, 147 k-points): 50 s on 16 vCPUs (AMD EPYC).", "r²SCAN single point with independent-particle optics (10 atoms, 240 k-points, 120-point k-mesh for the optics, 98 bands, k·p interpolation between the k-points): 56 s on 4 vCPUs (AMD EPYC).", "r²SCAN single point with independent-particle optics (10 atoms, 240 k-points, 1 k-point for the optics, 41 empty bands): 37 s on 4 vCPUs (AMD EPYC).", "Together these used 65 vCPU-minutes."]}}